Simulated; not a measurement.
{"material": "Ni3Si", "space_group": "Pm-3m (221)", "method": "Plane-wave PAW DFT in our DFT code, on a perfect, fully ordered crystal, which may really be disordered, or stable only at another pressure or temperature. The main method, r²SCAN, relaxed it at 0 K within its space group, and searched its primitive cell for a lower electronic or magnetic state. Its Fermi surface is in r²SCAN, PBEsol, LAK (the meta-GGA of Lebeda, Aschebrock and Kümmel) and HSE06, all from that structure and any moments, with no further search. Spin–orbit coupling is left out unless it's named. The interpolated bands were cut into sheets at a row of energies, for a thermal mean at 295 K, and Chambers's formula was summed over the electrons' semiclassical orbits on them, without magnetic breakdown. Except in any section on phonons, the scattering isn't calculated. Every state is assumed to have either the same mean free path λ or the same relaxation time, whose size then cancels from the weak-field Hall coefficient.", "definitions": "The Hall tensor R is that of E = (R B) × J, and is negative for electrons. Its mean is a third of its trace. The Hall density is 1/|eR|, from that mean, and counts the carriers only for a single round pocket. ρλ is the resistivity times an equal path, and its mean is that of the mean conductivity. The Hall mobility is the size of the mean R over the mean resistivity, so in an anisotropic metal it mixes directions. It's left out where the anisotropy is extreme, or puts it above the mobility for every choice of axes. The ballistic conductance is per area of the named plane. x lies along a, y in the plane of a and b, and z at right angles to both.", "tests": "Our tests, as shares of a Hall tensor's largest component (or of 0.5e-10 m³/C, if that is more), for assumed scattering: in the main method, finer meshes and sheets moved about 4,000 metals' tensors at 0 K by a median 0.3%, about one in 100 by over 10%, and the worst by 56%. Our own sum over the triangles stands in for the orbits where the usual sheets failed, where ρλ differs over tenfold between directions, or where the tensors at 0 and 295 K lie very far apart. In PBEsol, VASP with BoltzTraP2 repeated 131 cells of up to 8 atoms within a median 2.5% for equal paths and 5% for equal times, though a tenth were over about 20% off, and the worst 73%. The finer settings moved the mean transverse magnetoresistance at 100 T nm by a median 0.3% of itself and up to 20%, where it's over 0.001%. HSE06's k-mesh is twice as coarse as the others', and neither it nor the phonons' meshes were tested.", "lab_check": "Our Hall coefficients missed their lab check, which was fixed beforehand for equal paths. In 15 nonmagnetic compounds at room temperature, two of them silicides and none an aluminide, the main method's differed from the measured ones by a median 59%, with one sign wrong, and 5 of 14 elements' signs were wrong too. For equal times the compounds' differed by 57%, with no sign wrong. With the phonons' own scattering they differed by 39%, with no sign wrong, in the 14 that gave a value. Most of the measurements are of films or were read off figures, and three doubtful ones were left out. Other studies of three of our worst misses, which we looked for only afterwards, differ from those used by up to tenfold and lie nearer to ours, so these figures may overstate our errors up to twofold.", "series": ["The Ni–Si system: Hall coefficients", "Crystals in Pm-3m with 3 Ni and 1 X in the primitive cell: Hall coefficients"], "doubts": ["Some of these results are doubtful; see the notes after them."], "with_the_phonons'_scattering": {"method": "The linearised Boltzmann equation was solved at 295 K, at each functional's own 0 K lattice and without spin–orbit coupling, with harmonic phonons and their couplings from density-functional perturbation theory. It leaves out thermal expansion, anharmonicity, defects and all other scattering. The mean free path is ρλ over the resistivity, averaged over three axes.", "by_method": {"r²SCAN": {"Hall_coefficient_1e-10_m3_C": -8.66, "resistivity_uohm_cm": 35.2, "mean_free_path_nm": 6.83, "Hall_mobility_cm2_V_s": 25.0, "cell_lengths_A": [3.464, 3.464, 3.464]}, "PBEsol": {"Hall_coefficient_1e-10_m3_C": -10.7, "resistivity_uohm_cm": 34.7, "mean_free_path_nm": 7.56, "Hall_mobility_cm2_V_s": 31.0, "cell_lengths_A": [3.461, 3.461, 3.461]}, "RPBE": {"Hall_coefficient_1e-10_m3_C": -13.8, "resistivity_uohm_cm": 43.3, "mean_free_path_nm": 6.32, "Hall_mobility_cm2_V_s": 32.0, "cell_lengths_A": [3.534, 3.534, 3.534]}}, "the_resistivity's_lab_check": "This method missed its lab check. At room temperature the main method differed from the measured phonon-limited resistivities of 10 compounds by a factor of 1.6 on average (7 too low). Studies of one compound can differ by 70%. It differed from 16 less certain values, most of which include defects' resistance, by a factor of 1.9 on average (15 too low)."}, "Hall_coefficient_at_295_K_for_assumed_scattering_1e-10_m3_C": {"r²SCAN": {"equal_mean_free_paths": 1.05, "equal_relaxation_times": -7.27}, "PBEsol": {"equal_mean_free_paths": 1.36, "equal_relaxation_times": -8.39}, "LAK": {"equal_mean_free_paths": 0.666, "equal_relaxation_times": -6.06}, "HSE06": {"equal_mean_free_paths": 1.52, "equal_relaxation_times": -15.0}}, "its_mean_for_equal_paths": {"sign": "All 4 methods with a value have it positive, though they share that assumption.", "range_across_methods_1e-10_m3_C": 0.854, "as_percent_of_their_mean_size": 74.0, "equal_times_give_the_opposite_sign_in": ["r²SCAN", "PBEsol", "LAK", "HSE06"]}, "by_band_in_r²SCAN_for_equal_paths": {"about": "The bands near the Fermi level, upwards in energy, but for those with next to no part. Two that a screw axis sticks together on a face of the zone count as one.", "bands": [{"percent_of_the_conductivity": 55.0, "part_of_the_mean_Hall_coefficient_1e-10_m3_C": 6.14}, {"percent_of_the_conductivity": 23.9, "part_of_the_mean_Hall_coefficient_1e-10_m3_C": -2.62}, {"percent_of_the_conductivity": 21.1, "part_of_the_mean_Hall_coefficient_1e-10_m3_C": -2.46}]}, "magnetoresistance": {"about": "The rise of the resistivity in a field, in % and to no finer than 0.001, for equal paths. It depends only on the field times the path. A mean is over fields and currents along x, y and z. These values have no lab check.", "transverse_mean": {"r²SCAN": {"100 T nm": 0.7, "1000 T nm": 32.0}, "PBEsol": {"100 T nm": 0.76, "1000 T nm": 33.0}, "LAK": {"100 T nm": 0.62, "1000 T nm": 29.0}, "HSE06": {"100 T nm": 0.98, "1000 T nm": 39.0}}, "longitudinal_mean": {"r²SCAN": {"100 T nm": 0.08, "1000 T nm": 1.6}, "PBEsol": {"100 T nm": 0.086, "1000 T nm": 1.7}, "LAK": {"100 T nm": 0.075, "1000 T nm": 1.5}, "HSE06": {"100 T nm": 0.15, "1000 T nm": 2.6}}}, "Fermi_surface": {"r²SCAN": {"rho_lambda_1e-16_ohm_m2": 24.1, "mean_speed_1e5_m_s": 1.89, "ballistic_conductance_1e15_S_m2": {"(001)": 0.283, "(110)": 0.317, "(111)": 0.32}}, "PBEsol": {"rho_lambda_1e-16_ohm_m2": 26.4, "mean_speed_1e5_m_s": 1.78, "ballistic_conductance_1e15_S_m2": {"(001)": 0.257, "(110)": 0.289, "(111)": 0.293}}, "LAK": {"rho_lambda_1e-16_ohm_m2": 21.9, "mean_speed_1e5_m_s": 1.93, "ballistic_conductance_1e15_S_m2": {"(001)": 0.313, "(110)": 0.348, "(111)": 0.351}}, "HSE06": {"rho_lambda_1e-16_ohm_m2": 32.6, "mean_speed_1e5_m_s": 2.34, "ballistic_conductance_1e15_S_m2": {"(001)": 0.221, "(110)": 0.233, "(111)": 0.233}}}, "at_0_K": {"Hall_coefficient_1e-10_m3_C": {"r²SCAN": {"equal_mean_free_paths": 1.67, "equal_relaxation_times": -5.95}}, "largest_change_of_a_component_with_finer_meshes_and_sheets_in_r²SCAN": {"equal_mean_free_paths": {"1e-10_m3_C": 0.001, "percent_of_the_largest_component": 0.1}, "equal_relaxation_times": {"1e-10_m3_C": 0.026, "percent_of_the_largest_component": 0.4}}}, "copper_calculated_likewise": {"Hall_coefficient_at_295_K_1e-10_m3_C": {"with_the_phonons'_scattering": {"r²SCAN": -0.399, "PBEsol": -0.389, "RPBE": -0.477}, "equal_mean_free_paths": {"r²SCAN": -0.357, "PBEsol": -0.358, "LAK": -0.35, "HSE06": -0.375}, "equal_relaxation_times": {"r²SCAN": -0.452, "PBEsol": -0.453, "LAK": -0.444, "HSE06": -0.472}}, "transverse_magnetoresistance_at_100_T_nm_percent": {"r²SCAN": 0.027, "PBEsol": 0.027, "LAK": 0.027, "HSE06": 0.028}}, "structure_in_r²SCAN": {"conventional_cell": {"lengths_A": [3.4641, 3.4641, 3.4641], "angles_deg": [90.0, 90.0, 90.0]}, "primitive_vectors_A": [[3.4641, 0.0, 0.0], [0.0, 3.4641, 0.0], [0.0, 0.0, 3.4641]], "fractional_sites": [["Si", 0.0, 0.0, 0.0], ["Ni", 0.0, 0.5, 0.5], ["Ni", 0.5, 0.5, 0.0], ["Ni", 0.5, 0.0, 0.5]]}, "notes_on_the_results": {"doubts": ["In HSE06 the program warned of a possible lower state, with a gap or unpaired spins, though true metals can get that warning too. None was searched for.", "The mean Hall coefficient's sign depends on the scattering: r²SCAN's for equal paths is the opposite of that for equal times and the phonons' own scattering in r²SCAN, PBEsol and RPBE, and so may be wrong.", "In r²SCAN its bands' parts of the mean Hall coefficient for equal paths nearly cancel, so unequal scattering could change even its sign."]}, "run_times": ["r²SCAN relaxation of the crystal, with a search for lower electronic states, in our DFT code (4 atoms): 33 s on 16 vCPUs (AMD EPYC).", "r²SCAN Fermi sheets at 295 K, with their orbits in a magnetic field, in our DFT code (4 atoms): 70 s on 16 vCPUs (Intel Xeon).", "r²SCAN Fermi sheets at 0 K, with their orbits in a magnetic field, in our DFT code, 2 runs (4 atoms): 11 to 12 s each on 16 vCPUs (AMD EPYC, Intel Xeon).", "PBEsol Fermi sheets at 295 K, with their orbits in a magnetic field, in our DFT code (4 atoms): 25 s on 16 vCPUs (Intel Xeon).", "LAK Fermi sheets at 295 K, with their orbits in a magnetic field, in our DFT code (4 atoms): 34 s on 16 vCPUs (Intel Xeon).", "HSE06 Fermi sheets at 295 K, with their orbits in a magnetic field, in our DFT code (4 atoms): 72 s on 16 vCPUs (Intel Xeon).", "r²SCAN phonons and their Hall coefficient, in our DFT code (4 atoms): 299 s on 32 vCPUs (AMD EPYC).", "PBEsol relaxation of the crystal, with a search for lower electronic states, in our DFT code (4 atoms): 21 s on 32 vCPUs (AMD EPYC).", "PBEsol phonons and their Hall coefficient, in our DFT code (4 atoms): 211 s on 32 vCPUs (AMD EPYC).", "RPBE relaxation of the crystal, with a search for lower electronic states, in our DFT code (4 atoms): 29 s on 32 vCPUs (Intel Xeon).", "RPBE phonons and their Hall coefficient, in our DFT code (4 atoms): 469 s on 32 vCPUs (AMD EPYC)."]}